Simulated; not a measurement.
{"formula": "RuZn2", "space_group": "I4_1/amd", "property": "magnetic ordering temperature, exchange couplings and magnons", "method": {"name": "r²SCAN linear response, with a classical Monte Carlo", "program": "The DFT code and UppASD 6.0.2"}, "notes": ["The spins are turned slightly, with all the electrons free to relax, and the energy is mapped on E = −Σ J e·e over pairs of unit vectors, so a positive J favours parallel spins.", "The Curie–Weiss temperature is much rougher than an ordering temperature, and can have the wrong sign where couplings compete.", "A coupling's neighbours are the number of such pairs that an atom of its first site has, on average.", "The remaining notes are on the crystal's structure and ground state.", "r²SCAN can give a metal moments that are too large, or that the real one lacks, and can choose the wrong order."], "caution": "Some of these results are doubtful; see the notes after them.", "values": {"curie_temperature_K": 380, "mean_field_temperature_K": 524, "curie_weiss_temperature_K": 524, "model_keeps_the_order": true, "magnon_bandwidth_meV": 468, "spin_wave_stiffness_meV_Å2": 682, "exchange_stiffness_pJ_per_m": 6.3, "mean_spins_with_what_they_induce_μB": {"Ru": 0.95}, "chief_couplings": [{"pair": "Ru–Ru", "distance_Å": 2.95, "neighbours": 2, "J_meV": 22.1}, {"pair": "Ru–Ru", "distance_Å": 3.6, "neighbours": 1, "J_meV": 13.9}, {"pair": "Ru–Ru", "distance_Å": 3.73, "neighbours": 4, "J_meV": 18.6}, {"pair": "Ru–Ru", "distance_Å": 4.76, "neighbours": 4, "J_meV": -3.3}, {"pair": "Ru–Ru", "distance_Å": 5.28, "neighbours": 4, "J_meV": -1.9}, {"pair": "Ru–Ru", "distance_Å": 6.05, "neighbours": 2, "J_meV": 6.5}, {"pair": "Ru–Ru", "distance_Å": 7.47, "neighbours": 2, "J_meV": 5.4}, {"pair": "Ru–Ru", "distance_Å": 7.47, "neighbours": 2, "J_meV": 1.4}]}, "structure": {"origin_choice": 2, "cell": {"a": 3.734, "c": 23.539}, "sites": [["Ru", "8e", 0, 0.25, 0.2984], ["Zn", "8e", 0, 0.25, 0.1249], ["Zn", "8e", 0, 0.25, 0.7871]], "relaxed_in": "r²SCAN", "starting_structure": "a calculated one from the Alexandria database"}, "ground_state": {"method": "r²SCAN", "program": "dft", "energy_above_hull_meV_per_atom": 62, "magnetic_order": "ferromagnetic"}, "notes_on_the_results": {"notes": ["In this calculation it is a metal.", "All of one atom's couplings add up to: Ru +136 meV. The model fades them out between 12 and 24 Å, and each sum is of the faded ones, though the chief couplings are given whole.", "In the model this order is stable against every small turn, so no spiral, canting or other order lies lower.", "Moments this small change their size as they turn, which the model leaves out, so the temperatures may be wrong by a factor of two or more.", "The magnons are from linear spin-wave theory without anisotropy. Their stiffness is the geometric mean of three principal values that run from 580 to 740 meV Å². The higher magnons would be broadened by the electrons' spin flips. The model holds these small moments at a fixed size, so its magnons may be far off.", "The response is on a k-mesh of 675 points, with a smearing of 0.1 eV.", "A metal's distant couplings converge slowly. In our test on 142 metals of up to 16 atoms, by the force theorem, a k-mesh 1.5 times as fine, with the couplings faded out by 36 Å, changed the mean-field temperature by a median 1%. It changed those stiffnesses and magnon speeds that we would give as values by a median 3%, and one in ten by over 14%, and it reversed the order's stability against small turns in 9 of the metals.", "The remaining notes are on the crystal's structure and ground state.", "The ground state leaves out spin–orbit coupling, which is strong on Ru, and can change or remove the moments, and with them the order and any gap."]}, "run_times": {"this_property": ["r²SCAN single point (12 atoms, 100 k-points, spin-polarised, light settings): 15 s on 4 vCPUs (Intel Xeon).", "r²SCAN single point with exchange couplings (12 atoms, 675 k-points, spin-polarised): 13 min on 16 vCPUs (Intel Xeon).", "UppASD, classical Heisenberg Monte Carlo temperature scan with the model's ground state and spin waves (4 spins and 2,824 couplings per cell, supercells of some thousands of spins): 4.8 min on 4 vCPUs (AMD EPYC).", "Together these used 3.7 vCPU-hours."]}}